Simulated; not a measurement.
{"step": "AlH(CH3)* → Al(CH3)* + H*", "face": "RhAl(110)", "about": "Part of a network of reactions for the thermal atomic layer deposition of RhAl on itself. The slab was cut from the crystal at rev-vdW-DF2's lattice (a = 2.990 Å), and is 6.4 Å thick, with its lowest 50% of atoms held and Al and Rh outermost. In rev-vdW-DF2 it had the lowest surface energy of 8 endings of 5 low-index faces that aren't polar, each in its smallest cell, at chemical potentials midway between those of the film's equilibria with its two neighbouring solids. In rev-vdW-DF2's tests of this slab with Cl, CO and an adatom, a finer k-mesh than the energies' moved an energy of adsorption by up to 0.04 eV (2.3%), a wider cell (where the site was the same) by 0.009 eV (0.5%), and more held layers by 0.06 eV (3.7%), where the percentages are of those energies' mean size.", "method": "Plane-wave PAW DFT in our DFT code. rev-vdW-DF2 made the structures and vibrations, from starts that learned potentials proposed, and r²SCAN+rVV10, optB88-vdW and RPBE are single points on those structures. optB88-vdW is close kin to rev-vdW-DF2, so their agreement shows little, and RPBE has no dispersion, so it binds large fragments too weakly. A star marks what is adsorbed. Each fragment is alone in its cell on a clean face, where a film that grows is crowded and rough. Energies are electronic, with no zero-point energy unless they say so. The slab is Al32Rh32, with its lowest 32 atoms held, in a cell of 1.01 nm² by 25 Å, with a dipole correction. Its k-mesh is 2×2 shifted for structures and 3×3 for energies, which are extrapolated from a Gaussian smearing of 0.2 eV. Each energy had a search for lower electronic states. rev-vdW-DF2's also tested for a magnet, and the other methods have spin only where it found one. Wavenumbers are with the slab held still, so by the reduced mass the stretch of a bond to one of its atoms is too low, by up to about half where that atom is much the lighter. Reactants and products are each at their lowest found, and apart, from runs that aren't among those timed here. Atoms count as bonded within 1.22 times the sum of their covalent radii plus 0.1 Å, and hollows of different stacking aren't told apart.", "search": "The learned potential PET-MAD began 18 scans and 40 guesses with the bonds half made, and refined the lowest, which it also tried at 24 other places. Another learned potential climbed from 32 copies of the lowest tops. DFT tried 1 of the lowest paths, and a lower one may exist. Moves between sites and conformers are taken to be faster than the step. One calculator jumped between all these structures, which is the likely cause of any warning on its trajectory's energy.", "known_errors": ["Against 15 barriers of small molecules on Ru, Rh, Ir and NiAl, derived from measurements (three are those of functionals that match molecular beams, one of them RPBE), the mean absolute error was 0.41 eV (46% of the mean size) in rev-vdW-DF2, 0.50 (55%) in r²SCAN+rVV10, 0.35 (39%) in optB88-vdW and 0.16 (18%) in RPBE. On average rev-vdW-DF2 put the 7 from the gas 0.56 eV (77%) too low, the 5 splittings on the surface 0.29 eV (31%) too low and the 3 recombinations 0.28 eV (22%) too high. In rev-vdW-DF2, 29 differences between them of over 0.2 eV (0.87 on average) were 58% off, and 86% had the right sign. So rev-vdW-DF2 missed our pass mark (0.2 eV and 25%, with differences under 50% off and 85% right in sign). RPBE met it. Trends between faces are barely tested. No measured case had a halogen, a precursor or a large ligand, or was on Mo or a silicide.", "In all 26 whole reactions that were checked against tabulated enthalpies (of metal halides, carbonyls and RuO₄), all four methods put the way from the gaseous precursor to the film too far uphill, by a mean 1.6 to 1.9 eV a molecule (47% to 57% of the mean size). Their spread doesn't show this error, and how it's shared among the steps is unknown.", "A random 162 steps were searched again on PET-MAD alone, about three times as hard and from another seed. In rev-vdW-DF2 its top was over 0.1 eV lower (about 14% of a typical barrier) in 24, and that much higher in 11. Only 10 of the lower ones were converged saddles that lead to the products, and those were at most 0.5 eV lower.", "As a test of the program alone, VASP made r²SCAN+rVV10 single points on the same structures for 1099 steps of smaller fragments without spin. Its barriers differed from our DFT code's by a mean 0.004 eV (0.6% of their mean size), and by at most 0.03."], "outcome": "The top is a saddle that was converged on DFT's forces, with a negative curvature along its mode. DFT relaxations from its two sides gave the structures before and after it. Those could stop at 0.05 eV/Å, so either may be a shelf and no true minimum. The Al–H distance is already 2.04 Å in the minimum before this saddle, as such a bond is stretched in the reactant too.", "top_above_the_reactants_eV": {"rev-vdW-DF2": 0.03, "r²SCAN+rVV10": 0.04, "optB88-vdW": 0.04, "RPBE": 0.03, "range": "0.01 eV, of values near zero (0.01 eV without RPBE)"}, "reaction_energy_eV": {"rev-vdW-DF2": -0.08, "r²SCAN+rVV10": -0.06, "optB88-vdW": -0.07, "RPBE": -0.06, "range": "0.02 eV, of values near zero (0.02 eV without RPBE)", "signs": "agree"}, "rates": {"about": "By transition-state theory, at kT/h over the highest in free energy of the top and the two sides, with no tunnelling, diffusion or count of equivalent paths. Where two fragments meet, a constant is per site, and is to be multiplied by both coverages. The adsorbate's atoms vibrate harmonically on a rigid slab, with imaginary modes and those under 50 cm⁻¹ raised to that, which understates the entropy of what is loosely bound.", "°C": [200, 300, 400], "forward": "In every method its free energy only falls, so it's at the theory's ceiling of kT/h, about 1e13 per s.", "backward": {"rev-vdW-DF2_zero_point_change_to_the_top_eV": -0.02, "rev-vdW-DF2_prefactor_over_the_top_at_300_°C_per_s": "1.3e+13", "log10_rate_constant_per_s": {"rev-vdW-DF2": [11.9, 12.2, 12.4], "r²SCAN+rVV10": [12.2, 12.4, 12.6], "optB88-vdW": [12.1, 12.4, 12.5], "RPBE": [12.2, 12.4, 12.6], "range": [0.3, 0.2, 0.2], "range_without_RPBE": [0.3, 0.2, 0.2]}}}, "in_rev-vdW-DF2": {"apart": {"AlH(CH3)*": "Al to 2 Al and 2 Rh; H to 1 Rh", "Al(CH3)*": "Al to 2 Al and 2 Rh", "H*": "H to 1 Al and 2 Rh"}, "along_the_path": {"before": {"eV_against_the_top_on_the_structures_mesh": -0.03, "parting_Al1–H6_Å": 2.04, "bonded": "Al to 2 Al and 2 Rh; H to 1 Rh"}, "top": {"eV_against_the_top_on_the_structures_mesh": 0.0, "parting_Al1–H6_Å": 2.54, "bonded": "Al to 2 Al and 2 Rh; H to 1 Rh"}, "after": {"eV_against_the_top_on_the_structures_mesh": -0.1, "parting_Al1–H6_Å": 3.19, "bonded": "Al to 2 Al and 2 Rh; H to 2 Rh"}}, "at_the_top": {"bonds_to_the_slab_Å": {"Al1–Rh(s)": [2.42, 2.48], "Al1–Al(s)": [2.91, 2.94], "H6–Rh(s)": [1.65]}, "own_bonds_Å": {"Al1–C2": 1.95, "C2–H3": 1.1, "C2–H4": 1.1, "C2–H5": 1.1}, "bader_charge_e": 0.92, "bader_charges_e": {"Al1": 1.82, "C2": -0.74, "H3": 0.02, "H4": 0.01, "H5": 0.01, "H6": -0.2}, "work_function_eV": {"clean": 5.05, "with_it": 4.69}, "d_band_centre_of_the_bonded_atoms_when_clean_eV": -1.61, "largest_move_of_a_slab_atom_Å": 0.18, "wavenumbers_cm-1": "305i 30 61 87 152 175 230 247 614 641 654 1171 1391 1395 1715 2931 3007 3021", "structure_Å": "Al1 0.00 0.00 1.87; C2 0.02 0.09 3.82; H3 -0.22 -0.88 4.27; H4 -0.74 0.82 4.17; H5 1.00 0.42 4.19; H6 1.09 2.23 1.35; Al(s) -1.77 1.32 -0.07; Al(s) 1.81 -1.21 -0.06; Rh(s) 0.93 1.31 -0.01; Rh(s) -0.81 -1.12 -0.11"}}, "doubts": ["Some of these results are doubtful; see the notes after them."], "notes_on_the_results": {"doubts": ["AlH(CH3)* is 0.62 eV higher in rev-vdW-DF2 in the lowest pose found with no bond past the usual limit."]}, "run_times": ["a search for a fragment's poses with the learned potential PET-MAD (70 atoms): 108 s on 16 vCPUs (AMD EPYC).", "a search for a step's saddles with the learned potential PET-MAD (70 atoms): 463 s on 16 vCPUs (AMD EPYC).", "rev-vdW-DF2 search for a saddle and its ends in our DFT code, with the learned potential PET-MAD choosing the steps, 3 runs (70 atoms): 149 to 231 s each on 16 vCPUs (AMD EPYC).", "rev-vdW-DF2 relaxation of a slab in our DFT code (64 atoms): 21 s on 16 vCPUs (AMD EPYC).", "rev-vdW-DF2 single point on a slab in our DFT code, with a search for lower electronic states, 3 runs (64 to 70 atoms): 12 to 273 s each on 16 vCPUs (AMD EPYC).", "r²SCAN+rVV10 single point on a slab in our DFT code, with a search for lower electronic states, 2 runs (64 to 70 atoms): 72 to 94 s each on 16 vCPUs (AMD EPYC).", "optB88-vdW single point on a slab in our DFT code, with a search for lower electronic states, 2 runs (64 to 70 atoms): 21 to 46 s each on 16 vCPUs (AMD EPYC, Intel Xeon).", "RPBE single point on a slab in our DFT code, with a search for lower electronic states, 2 runs (64 to 70 atoms): 18 to 24 s each on 16 vCPUs (AMD EPYC).", "searches for saddles and their ends with a learned potential, and not DFT (70 atoms): 20 s on one shared H100.", "rev-vdW-DF2 force constants of an adsorbate by finite differences in our DFT code (70 atoms): 534 s on 16 vCPUs (AMD EPYC)."]}